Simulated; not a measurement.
{"material": "amorphous Si₀.₆Hf₀.₄O₂ on 4H-SiC", "family": "amorphous insulators on GaN and silicon carbide", "design": {"channel": "4H-SiC", "host": "Si", "guest": "Hf", "share": 0.4, "nitrogen": 0}, "what": "one periodic stack of amorphous Si₀.₆Hf₀.₄O₂ and 4H-SiC(0001), with two interfaces", "formula": "Hf14C120H24O82Si141", "method": "Quenched from the melt with the learned potential PET-MAD, and partly relaxed in r²SCAN with the channel's inner planes held. The barriers use this stack's line-up, HSE06 edges for the channel, and dielectric-dependent PBE0 edges for the vibrating glass. The channel is two mirrored halves, whose backs are capped with hydrogen and face each other across a gap.", "check_against_measurements": {"summary": "Barriers for holes were compared with 18 photoemission values from three groups, mostly of simple oxides on GaN. A change of insulator within one group's values was 0.63 eV off, against 1.03 eV for predicting no change, but among the metal oxides alone it was hardly better than predicting no change. Barriers for electrons failed the same check (1.6 eV off, no better than no change), and oxynitrides, the interface's own dipole and the other properties are unchecked.", "properties": {"barrier for holes": {"bar": "missed, with an error in a change of 0.63 eV, where 0.5 was allowed and predicting no change gives 1.03", "least_change_taken_as_resolved": "0.65 eV"}}, "failed": {"barrier for electrons": "an error in a change of 1.63 eV, against a bar of 0.50 and 1.60 for predicting no change"}}, "known_limit": "Against 12 measured cases on GaN and SiC, ten of this method's conduction edges were within about 0.8 eV, as often high as low. MgO's was about 3 eV too low, and that of an oxide of Al and Ti 1.5 eV too high. So a change in the barrier for electrons between insulators was no better than predicting none.", "caveats": ["By our own rule, a cell is partly crystallised if its cations' strongest Bragg peak is over half a perfect crystal's. Glassy ones have 0.15 to 0.4 of it, and some lie between.", "The hybrid's gaps of these glasses can miss those of real films by about 2 eV either way. Silica's is 9.9 eV against a measured 8.9 (Afanas'ev and Stesmans, 2000), and MgO's barriers on GaN are 2.3 eV for holes and 0.1 for electrons, against a measured 1.2 and 2.8 (Supardan and colleagues, 2019)."], "against_photoemission": "This very pair wasn't compared. In the check's SiO₂ on 4H-SiC, the insulator's conduction edge over the channel's valence edge is 0.13 eV above one group's measured value, and the barrier for holes is 0.88 eV above one group's measured value. This design may miss by another amount.", "quench_ps": 13.8, "partly_crystallised": false, "strongest_bragg_peak_of_the_cations": 0.224, "barriers_ev": {"electrons": 1.995, "holes": 2.848}, "r2scan_gap_at_one_k_point_ev": 1.54, "largest_force_left_ev_angstrom": 0.076, "structure_from_learned_potential": {"lattice_angstrom": [[9.228, 5.328, 0.0], [-9.228, 5.328, 0.0], [0.0, 0.0, 46.881]], "sites_fractional": [["Si", 0.9918, 0.4997, 0.5835], ["Si", 0.1685, 0.8236, 0.5875], ["Si", 0.999, 0.995, 0.5833], ["Si", 0.1677, 0.3394, 0.5814], ["Si", 0.338, 0.6664, 0.5841], ["Si", 0.3221, 0.1598, 0.5862], ["Si", 0.4998, 0.5009, 0.5833], ["Si", 0.6656, 0.8337, 0.5822], ["Si", 0.499, 0.0003, 0.584], ["Si", 0.6644, 0.3297, 0.5833], ["Si", 0.829, 0.6627, 0.5838], ["Si", 0.8429, 0.1705, 0.5855], ["C", 0.1667, 0.6606, 0.5719], ["C", 0.3285, 0.997, 0.5722], ["C", 0.1636, 0.1665, 0.5708], ["C", 0.3365, 0.5023, 0.5696], ["C", 0.4983, 0.8339, 0.5702], ["C", 0.494, 0.3278, 0.5729], ["C", 0.6666, 0.6663, 0.5699], ["C", 0.8342, 0.0003, 0.5714], ["C", 0.6706, 0.1659, 0.5718], ["C", 0.8277, 0.4974, 0.5696], ["C", 0.0011, 0.8275, 0.5722], ["C", 0.9987, 0.3368, 0.5701], ["Si", 0.1669, 0.6657, 0.5311], ["Si", 0.3316, 0.9992, 0.5315], ["Si", 0.1665, 0.1663, 0.5306], ["Si", 0.3341, 0.501, 0.53], ["Si", 0.4991, 0.8333, 0.5304], ["Si", 0.4983, 0.3318, 0.5313], ["Si", 0.6669, 0.6665, 0.5302], ["Si", 0.8335, 0.0005, 0.5308], ["Si", 0.668, 0.1666, 0.5311], ["Si", 0.8324, 0.4995, 0.53], ["Si", 0.0006, 0.832, 0.5313], ["Si", 0.9992, 0.3341, 0.5303], ["C", 0.1667, 0.5, 0.5175], ["C", 0.3333, 0.8333, 0.5175], ["C", 0.1667, 1.0, 0.5175], ["C", 0.3333, 0.3333, 0.5175], ["C", 0.5, 0.6667, 0.5175], ["C", 0.5, 0.1667, 0.5175], ["C", 0.6667, 0.5, 0.5175], ["C", 0.8333, 0.8333, 0.5175], ["C", 0.6667, 1.0, 0.5175], ["C", 0.8333, 0.3333, 0.5175], ["C", 0.0, 0.6667, 0.5175], ["C", 0.0, 0.1667, 0.5175], ["Si", 0.1667, 0.5, 0.4771], ["Si", 0.3333, 0.8333, 0.4771], ["Si", 0.1667, 1.0, 0.4771], ["Si", 0.3333, 0.3333, 0.4771], ["Si", 0.5, 0.6667, 0.4771], ["Si", 0.5, 0.1667, 0.4771], ["Si", 0.6667, 0.5, 0.4771], ["Si", 0.8333, 0.8333, 0.4771], ["Si", 0.6667, 1.0, 0.4771], ["Si", 0.8333, 0.3333, 0.4771], ["Si", 0.0, 0.6667, 0.4771], ["Si", 0.0, 0.1667, 0.4771], ["C", 0.1667, 0.6667, 0.4637], ["C", 0.3333, 0.0, 0.4637], ["C", 0.1667, 0.1667, 0.4637], ["C", 0.3333, 0.5, 0.4637], ["C", 0.5, 0.8333, 0.4637], ["C", 0.5, 0.3333, 0.4637], ["C", 0.6667, 0.6667, 0.4637], ["C", 0.8333, 0.0, 0.4637], ["C", 0.6667, 0.1667, 0.4637], ["C", 0.8333, 0.5, 0.4637], ["C", 0.0, 0.8333, 0.4637], ["C", 0.0, 0.3333, 0.4637], ["Si", 0.1667, 0.6667, 0.4234], ["Si", 0.3333, 0.0, 0.4234], ["Si", 0.1667, 0.1667, 0.4234], ["Si", 0.3333, 0.5, 0.4234], ["Si", 0.5, 0.8333, 0.4234], ["Si", 0.5, 0.3333, 0.4234], ["Si", 0.6667, 0.6667, 0.4234], ["Si", 0.8333, 0.0, 0.4234], ["Si", 0.6667, 0.1667, 0.4234], ["Si", 0.8333, 0.5, 0.4234], ["Si", 0.0, 0.8333, 0.4234], ["Si", 0.0, 0.3333, 0.4234], ["C", 1.0, 0.5, 0.4101], ["C", 0.1667, 0.8333, 0.4101], ["C", 0.0, 0.0, 0.4101], ["C", 0.1667, 0.3333, 0.4101], ["C", 0.3333, 0.6667, 0.4101], ["C", 0.3333, 0.1667, 0.4101], ["C", 0.5, 0.5, 0.4101], ["C", 0.6667, 0.8333, 0.4101], ["C", 0.5, 1.0, 0.4101], ["C", 0.6667, 0.3333, 0.4101], ["C", 0.8333, 0.6667, 0.4101], ["C", 0.8333, 0.1667, 0.4101], ["Si", 1.0, 0.5, 0.3697], ["Si", 0.1667, 0.8333, 0.3697], ["Si", 0.0, 0.0, 0.3697], ["Si", 0.1667, 0.3333, 0.3697], ["Si", 0.3333, 0.6667, 0.3697], ["Si", 0.3333, 0.1667, 0.3697], ["Si", 0.5, 0.5, 0.3697], ["Si", 0.6667, 0.8333, 0.3697], ["Si", 0.5, 1.0, 0.3697], ["Si", 0.6667, 0.3333, 0.3697], ["Si", 0.8333, 0.6667, 0.3697], ["Si", 0.8333, 0.1667, 0.3697], ["C", 0.1667, 0.6667, 0.3563], ["C", 0.3333, 0.0, 0.3563], ["C", 0.1667, 0.1667, 0.3563], ["C", 0.3333, 0.5, 0.3563], ["C", 0.5, 0.8333, 0.3563], ["C", 0.5, 0.3333, 0.3563], ["C", 0.6667, 0.6667, 0.3563], ["C", 0.8333, 0.0, 0.3563], ["C", 0.6667, 0.1667, 0.3563], ["C", 0.8333, 0.5, 0.3563], ["C", 0.0, 0.8333, 0.3563], ["C", 0.0, 0.3333, 0.3563], ["H", 0.1667, 0.6667, 0.3334], ["H", 0.3333, 0.0, 0.3334], ["H", 0.1667, 0.1667, 0.3334], ["H", 0.3333, 0.5, 0.3334], ["H", 0.5, 0.8333, 0.3334], ["H", 0.5, 0.3333, 0.3334], ["H", 0.6667, 0.6667, 0.3334], ["H", 0.8333, 0.0, 0.3334], ["H", 0.6667, 0.1667, 0.3334], ["H", 0.8333, 0.5, 0.3334], ["H", 0.0, 0.8333, 0.3334], ["H", 0.0, 0.3333, 0.3334], ["Si", 0.9969, 0.5082, 0.9966], ["Si", 0.1639, 0.8372, 0.9989], ["Si", 0.9982, 0.0044, 0.9992], ["Si", 0.1675, 0.3406, 0.9961], ["Si", 0.337, 0.6775, 0.9987], ["Si", 0.3302, 0.1707, 0.0013], ["Si", 0.4997, 0.5042, 0.0019], ["Si", 0.666, 0.8372, 0.0018], ["Si", 0.4961, 0.0079, 0.0019], ["Si", 0.6626, 0.337, 0.0004], ["Si", 0.8279, 0.6686, 0.9982], ["Si", 0.8262, 0.1679, 0.998], ["C", 0.1671, 0.6706, 0.012], ["C", 0.328, 0.0026, 0.0143], ["C", 0.1646, 0.1733, 0.0122], ["C", 0.331, 0.5059, 0.0121], ["C", 0.4998, 0.8406, 0.0138], ["C", 0.4974, 0.3363, 0.0147], ["C", 0.6663, 0.6711, 0.0142], ["C", 0.8323, 0.0052, 0.013], ["C", 0.6657, 0.1716, 0.0139], ["C", 0.8301, 0.5031, 0.0125], ["C", 0.9964, 0.8358, 0.0126], ["C", 0.9975, 0.3369, 0.0097], ["Si", 0.1667, 0.667, 0.0528], ["Si", 0.3318, 0.9999, 0.0541], ["Si", 0.1662, 0.1682, 0.0531], ["Si", 0.3318, 0.5007, 0.0531], ["Si", 0.4995, 0.8343, 0.054], ["Si", 0.4999, 0.3337, 0.0543], ["Si", 0.6674, 0.6674, 0.054], ["Si", 0.8335, 0.0013, 0.0535], ["Si", 0.6673, 0.1679, 0.0539], ["Si", 0.833, 0.5007, 0.053], ["Si", 0.9993, 0.8335, 0.0531], ["Si", 0.9997, 0.3342, 0.052], ["C", 0.1667, 0.5, 0.067], ["C", 0.3333, 0.8333, 0.067], ["C", 0.1667, 1.0, 0.067], ["C", 0.3333, 0.3333, 0.067], ["C", 0.5, 0.6667, 0.067], ["C", 0.5, 0.1667, 0.067], ["C", 0.6667, 0.5, 0.067], ["C", 0.8333, 0.8333, 0.067], ["C", 0.6667, 1.0, 0.067], ["C", 0.8333, 0.3333, 0.067], ["C", 0.0, 0.6667, 0.067], ["C", 0.0, 0.1667, 0.067], ["Si", 0.1667, 0.5, 0.1074], ["Si", 0.3333, 0.8333, 0.1074], ["Si", 0.1667, 1.0, 0.1074], ["Si", 0.3333, 0.3333, 0.1074], ["Si", 0.5, 0.6667, 0.1074], ["Si", 0.5, 0.1667, 0.1074], ["Si", 0.6667, 0.5, 0.1074], ["Si", 0.8333, 0.8333, 0.1074], ["Si", 0.6667, 1.0, 0.1074], ["Si", 0.8333, 0.3333, 0.1074], ["Si", 0.0, 0.6667, 0.1074], ["Si", 0.0, 0.1667, 0.1074], ["C", 0.1667, 0.6667, 0.1209], ["C", 0.3333, 0.0, 0.1209], ["C", 0.1667, 0.1667, 0.1209], ["C", 0.3333, 0.5, 0.1209], ["C", 0.5, 0.8333, 0.1209], ["C", 0.5, 0.3333, 0.1209], ["C", 0.6667, 0.6667, 0.1209], ["C", 0.8333, 0.0, 0.1209], ["C", 0.6667, 0.1667, 0.1209], ["C", 0.8333, 0.5, 0.1209], ["C", 0.0, 0.8333, 0.1209], ["C", 0.0, 0.3333, 0.1209], ["Si", 0.1667, 0.6667, 0.1611], ["Si", 0.3333, 0.0, 0.1611], ["Si", 0.1667, 0.1667, 0.1611], ["Si", 0.3333, 0.5, 0.1611], ["Si", 0.5, 0.8333, 0.1611], ["Si", 0.5, 0.3333, 0.1611], ["Si", 0.6667, 0.6667, 0.1611], ["Si", 0.8333, 0.0, 0.1611], ["Si", 0.6667, 0.1667, 0.1611], ["Si", 0.8333, 0.5, 0.1611], ["Si", 0.0, 0.8333, 0.1611], ["Si", 0.0, 0.3333, 0.1611], ["C", 1.0, 0.5, 0.1744], ["C", 0.1667, 0.8333, 0.1744], ["C", 0.0, 0.0, 0.1744], ["C", 0.1667, 0.3333, 0.1744], ["C", 0.3333, 0.6667, 0.1744], ["C", 0.3333, 0.1667, 0.1744], ["C", 0.5, 0.5, 0.1744], ["C", 0.6667, 0.8333, 0.1744], ["C", 0.5, 1.0, 0.1744], ["C", 0.6667, 0.3333, 0.1744], ["C", 0.8333, 0.6667, 0.1744], ["C", 0.8333, 0.1667, 0.1744], ["Si", 1.0, 0.5, 0.2148], ["Si", 0.1667, 0.8333, 0.2148], ["Si", 0.0, 0.0, 0.2148], ["Si", 0.1667, 0.3333, 0.2148], ["Si", 0.3333, 0.6667, 0.2148], ["Si", 0.3333, 0.1667, 0.2148], ["Si", 0.5, 0.5, 0.2148], ["Si", 0.6667, 0.8333, 0.2148], ["Si", 0.5, 1.0, 0.2148], ["Si", 0.6667, 0.3333, 0.2148], ["Si", 0.8333, 0.6667, 0.2148], ["Si", 0.8333, 0.1667, 0.2148], ["C", 0.1667, 0.6667, 0.2283], ["C", 0.3333, 0.0, 0.2283], ["C", 0.1667, 0.1667, 0.2283], ["C", 0.3333, 0.5, 0.2283], ["C", 0.5, 0.8333, 0.2283], ["C", 0.5, 0.3333, 0.2283], ["C", 0.6667, 0.6667, 0.2283], ["C", 0.8333, 0.0, 0.2283], ["C", 0.6667, 0.1667, 0.2283], ["C", 0.8333, 0.5, 0.2283], ["C", 0.0, 0.8333, 0.2283], ["C", 0.0, 0.3333, 0.2283], ["H", 0.1667, 0.6667, 0.2511], ["H", 0.3333, 0.0, 0.2511], ["H", 0.1667, 0.1667, 0.2511], ["H", 0.3333, 0.5, 0.2511], ["H", 0.5, 0.8333, 0.2511], ["H", 0.5, 0.3333, 0.2511], ["H", 0.6667, 0.6667, 0.2511], ["H", 0.8333, 0.0, 0.2511], ["H", 0.6667, 0.1667, 0.2511], ["H", 0.8333, 0.5, 0.2511], ["H", 0.0, 0.8333, 0.2511], ["H", 0.0, 0.3333, 0.2511], ["Hf", 0.5114, 0.1117, 0.654], ["O", 0.8158, 0.7603, 0.6969], ["O", 0.2346, 0.8885, 0.833], ["O", 0.5298, 0.682, 0.7145], ["Hf", 0.5602, 0.5371, 0.9285], ["O", 0.0505, 0.4157, 0.6578], ["O", 0.2875, 0.4585, 0.7238], ["Si", 0.5839, 0.1742, 0.8941], ["Hf", 0.3758, 0.9312, 0.7216], ["O", 0.9646, 0.2695, 0.7158], ["O", 0.9963, 0.0156, 0.965], ["O", 0.3954, 0.9549, 0.6808], ["O", 0.007, 0.9898, 0.6178], ["O", 0.1301, 0.9754, 0.666], ["O", 0.3717, 0.1289, 0.7974], ["O", 0.1443, 0.4268, 0.9072], ["Si", 0.8054, 0.4916, 0.6336], ["O", 0.8374, 0.0855, 0.816], ["O", 0.6244, 0.1291, 0.7964], ["O", 0.4895, 0.0289, 0.9672], ["O", 0.579, 0.9437, 0.9265], ["O", 0.4994, 0.0104, 0.6179], ["O", 0.291, 0.1432, 0.622], ["O", 0.7061, 0.1684, 0.665], ["O", 0.3829, 0.5681, 0.8227], ["O", 0.9893, 0.8709, 0.9193], ["Si", 0.8036, 0.2054, 0.8039], ["O", 0.9927, 0.5329, 0.9629], ["Si", 0.45, 0.3001, 0.7912], ["O", 0.7125, 0.3095, 0.715], ["O", 0.9672, 0.8744, 0.8332], ["O", 0.5834, 0.6861, 0.6632], ["O", 0.1221, 0.1667, 0.9183], ["Si", 0.6702, 0.7701, 0.6921], ["Si", 0.3507, 0.6227, 0.7102], ["O", 0.5896, 0.3728, 0.7684], ["Hf", 0.6322, 0.2143, 0.7553], ["O", 0.5088, 0.0276, 0.8756], ["Si", 0.9917, 0.0136, 0.9303], ["O", 0.3192, 0.6813, 0.881], ["O", 0.3647, 0.6688, 0.6206], ["Hf", 0.5204, 0.8445, 0.8803], ["O", 0.8114, 0.6339, 0.6188], ["Hf", 0.2073, 0.0591, 0.7631], ["O", 0.0714, 0.1298, 0.754], ["O", 0.8585, 0.2547, 0.7698], ["O", 0.5695, 0.5361, 0.8634], ["Hf", 0.7897, 0.892, 0.8351], ["O", 0.6584, 0.8344, 0.9667], ["O", 0.4808, 0.1705, 0.9199], ["Hf", 0.4757, 0.4824, 0.743], ["Hf", 0.0262, 0.8289, 0.6946], ["Hf", 0.4252, 0.9431, 0.8172], ["O", 0.8508, 0.0266, 0.9205], ["Si", 0.3446, 0.6126, 0.7912], ["O", 0.1678, 0.92, 0.7267], ["Si", 0.4857, 0.1693, 0.9539], ["O", 0.3706, 0.7097, 0.9633], ["O", 0.9612, 0.5084, 0.6191], ["O", 0.7992, 0.1543, 0.9629], ["O", 0.6059, 0.302, 0.8725], ["O", 0.0675, 0.6868, 0.6791], ["Hf", 0.7685, 0.1369, 0.702], ["O", 0.6757, 0.3415, 0.6188], ["Si", 0.2024, 0.3372, 0.9262], ["Si", 0.0394, 0.2876, 0.6388], ["O", 0.607, 0.4825, 0.7122], ["O", 0.8204, 0.6646, 0.9635], ["Si", 0.9416, 0.5114, 0.8384], ["O", 0.7783, 0.4828, 0.6673], ["O", 0.718, 0.5304, 0.9066], ["O", 0.0879, 0.186, 0.6558], ["O", 0.6489, 0.8186, 0.6166], ["O", 0.1779, 0.791, 0.6211], ["Si", 0.074, 0.8242, 0.819], ["O", 0.0104, 0.6482, 0.8164], ["O", 0.1002, 0.8885, 0.7861], ["O", 0.7147, 0.8651, 0.873], ["O", 0.666, 0.7008, 0.8175], ["O", 0.345, 0.1721, 0.9662], ["O", 0.0784, 0.6415, 0.9067], ["O", 0.4974, 0.4045, 0.8176], ["O", 0.8891, 0.193, 0.6197], ["Si", 0.5227, 0.7941, 0.946], ["O", 0.5999, 0.0382, 0.7308], ["Si", 0.7503, 0.0884, 0.9311], ["O", 0.4155, 0.1103, 0.7445], ["Si", 0.5213, 0.6738, 0.632], ["O", 0.1895, 0.4854, 0.7783], ["O", 0.1798, 0.3513, 0.9609], ["Si", 0.5281, 0.5593, 0.8306], ["O", 0.5087, 0.5085, 0.9678], ["O", 0.1579, 0.8367, 0.9643], ["O", 0.0579, 0.5045, 0.8594], ["O", 0.5132, 0.2762, 0.6741], ["O", 0.3602, 0.7752, 0.7914], ["Hf", 0.1652, 0.6317, 0.6514], ["Si", 0.6803, 0.4775, 0.8739], ["O", 0.3119, 0.7262, 0.7284], ["Si", 0.6525, 0.3894, 0.6925], ["O", 0.3693, 0.395, 0.9167], ["Hf", 0.07, 0.312, 0.7522], ["O", 0.1716, 0.3629, 0.6154], ["O", 0.3342, 0.3064, 0.7682], ["O", 0.8596, 0.3554, 0.8212], ["O", 0.3137, 0.6333, 0.6773], ["O", 0.8209, 0.5376, 0.8542], ["O", 0.7356, 0.1977, 0.9087], ["O", 0.5386, 0.8755, 0.8372], ["O", 0.5264, 0.6995, 0.919], ["Hf", 0.9997, 0.7025, 0.9384], ["O", 0.5012, 0.5246, 0.618], ["Si", 0.1348, 0.0777, 0.6409], ["Si", 0.1519, 0.5643, 0.8895], ["O", 0.6328, 0.3143, 0.9653], ["O", 0.7261, 0.9398, 0.6917], ["O", 0.4729, 0.6166, 0.7704]]}, "structure_after_r2scan": {"lattice_angstrom": [[9.228, 5.328, 0.0], [-9.228, 5.328, 0.0], [0.0, 0.0, 46.881]], "sites_fractional": [["Si", 0.9951, 0.4992, 0.5836], ["Si", 0.171, 0.8232, 0.588], ["Si", 0.0012, 0.994, 0.5841], ["Si", 0.1697, 0.3393, 0.5817], ["Si", 0.3411, 0.6661, 0.5844], ["Si", 0.3249, 0.1608, 0.5864], ["Si", 0.5011, 0.4995, 0.5834], ["Si", 0.6671, 0.833, 0.5829], ["Si", 0.5013, 0.0009, 0.5847], ["Si", 0.6669, 0.3298, 0.5841], ["Si", 0.8311, 0.6619, 0.5846], ["Si", 0.8454, 0.1701, 0.5857], ["C", 0.1692, 0.6607, 0.5721], ["C", 0.3306, 0.9973, 0.5727], ["C", 0.1649, 0.1662, 0.5712], ["C", 0.3381, 0.5014, 0.5696], ["C", 0.5008, 0.8346, 0.5706], ["C", 0.4969, 0.3278, 0.5731], ["C", 0.6686, 0.6659, 0.5704], ["C", 0.836, 0.9992, 0.5719], ["C", 0.6727, 0.1662, 0.5723], ["C", 0.83, 0.4971, 0.5701], ["C", 0.0025, 0.8269, 0.5726], ["C", 0.0008, 0.3363, 0.5701], ["Si", 0.1674, 0.6656, 0.5312], ["Si", 0.3318, 0.9991, 0.5317], ["Si", 0.1666, 0.1662, 0.5308], ["Si", 0.3343, 0.5009, 0.5301], ["Si", 0.4995, 0.8334, 0.5306], ["Si", 0.4988, 0.3317, 0.5313], ["Si", 0.6674, 0.6665, 0.5305], ["Si", 0.8337, 0.0001, 0.531], ["Si", 0.6684, 0.1667, 0.5313], ["Si", 0.8326, 0.4994, 0.5303], ["Si", 0.0008, 0.8317, 0.5316], ["Si", 0.9995, 0.334, 0.5303], ["C", 0.1667, 0.5, 0.5175], ["C", 0.3333, 0.8333, 0.5175], ["C", 0.1667, 1.0, 0.5175], ["C", 0.3333, 0.3333, 0.5175], ["C", 0.5, 0.6667, 0.5175], ["C", 0.5, 0.1667, 0.5175], ["C", 0.6667, 0.5, 0.5175], ["C", 0.8333, 0.8333, 0.5175], ["C", 0.6667, 1.0, 0.5175], ["C", 0.8333, 0.3333, 0.5175], ["C", 0.0, 0.6667, 0.5175], ["C", 0.0, 0.1667, 0.5175], ["Si", 0.1667, 0.5, 0.4771], ["Si", 0.3333, 0.8333, 0.4771], ["Si", 0.1667, 1.0, 0.4771], ["Si", 0.3333, 0.3333, 0.4771], ["Si", 0.5, 0.6667, 0.4771], ["Si", 0.5, 0.1667, 0.4771], ["Si", 0.6667, 0.5, 0.4771], ["Si", 0.8333, 0.8333, 0.4771], ["Si", 0.6667, 1.0, 0.4771], ["Si", 0.8333, 0.3333, 0.4771], ["Si", 0.0, 0.6667, 0.4771], ["Si", 0.0, 0.1667, 0.4771], ["C", 0.1667, 0.6667, 0.4637], ["C", 0.3333, 0.0, 0.4637], ["C", 0.1667, 0.1667, 0.4637], ["C", 0.3333, 0.5, 0.4637], ["C", 0.5, 0.8333, 0.4637], ["C", 0.5, 0.3333, 0.4637], ["C", 0.6667, 0.6667, 0.4637], ["C", 0.8333, 0.0, 0.4637], ["C", 0.6667, 0.1667, 0.4637], ["C", 0.8333, 0.5, 0.4637], ["C", 0.0, 0.8333, 0.4637], ["C", 0.0, 0.3333, 0.4637], ["Si", 0.1667, 0.6667, 0.4234], ["Si", 0.3333, 0.0, 0.4234], ["Si", 0.1667, 0.1667, 0.4234], ["Si", 0.3333, 0.5, 0.4234], ["Si", 0.5, 0.8333, 0.4234], ["Si", 0.5, 0.3333, 0.4234], ["Si", 0.6667, 0.6667, 0.4234], ["Si", 0.8333, 0.0, 0.4234], ["Si", 0.6667, 0.1667, 0.4234], ["Si", 0.8333, 0.5, 0.4234], ["Si", 0.0, 0.8333, 0.4234], ["Si", 0.0, 0.3333, 0.4234], ["C", 1.0, 0.5, 0.4101], ["C", 0.1667, 0.8333, 0.4101], ["C", 0.0, 0.0, 0.4101], ["C", 0.1667, 0.3333, 0.4101], ["C", 0.3333, 0.6667, 0.4101], ["C", 0.3333, 0.1667, 0.4101], ["C", 0.5, 0.5, 0.4101], ["C", 0.6667, 0.8333, 0.4101], ["C", 0.5, 1.0, 0.4101], ["C", 0.6667, 0.3333, 0.4101], ["C", 0.8333, 0.6667, 0.4101], ["C", 0.8333, 0.1667, 0.4101], ["Si", 1.0, 0.5, 0.3697], ["Si", 0.1667, 0.8333, 0.3697], ["Si", 0.0, 0.0, 0.3697], ["Si", 0.1667, 0.3333, 0.3697], ["Si", 0.3333, 0.6667, 0.3697], ["Si", 0.3333, 0.1667, 0.3697], ["Si", 0.5, 0.5, 0.3697], ["Si", 0.6667, 0.8333, 0.3697], ["Si", 0.5, 1.0, 0.3697], ["Si", 0.6667, 0.3333, 0.3697], ["Si", 0.8333, 0.6667, 0.3697], ["Si", 0.8333, 0.1667, 0.3697], ["C", 0.1667, 0.6667, 0.3563], ["C", 0.3333, 0.0, 0.3563], ["C", 0.1667, 0.1667, 0.3563], ["C", 0.3333, 0.5, 0.3563], ["C", 0.5, 0.8333, 0.3563], ["C", 0.5, 0.3333, 0.3563], ["C", 0.6667, 0.6667, 0.3563], ["C", 0.8333, 0.0, 0.3563], ["C", 0.6667, 0.1667, 0.3563], ["C", 0.8333, 0.5, 0.3563], ["C", 0.0, 0.8333, 0.3563], ["C", 0.0, 0.3333, 0.3563], ["H", 0.1667, 0.6667, 0.3334], ["H", 0.3333, 0.0, 0.3334], ["H", 0.1667, 0.1667, 0.3334], ["H", 0.3333, 0.5, 0.3334], ["H", 0.5, 0.8333, 0.3334], ["H", 0.5, 0.3333, 0.3334], ["H", 0.6667, 0.6667, 0.3334], ["H", 0.8333, 0.0, 0.3334], ["H", 0.6667, 0.1667, 0.3334], ["H", 0.8333, 0.5, 0.3334], ["H", 0.0, 0.8333, 0.3334], ["H", 0.0, 0.3333, 0.3334], ["Si", 0.997, 0.5037, 0.9972], ["Si", 0.163, 0.8323, 0.999], ["Si", 0.9994, 0.0015, 0.9998], ["Si", 0.1707, 0.3368, 0.997], ["Si", 0.3391, 0.6737, 0.999], ["Si", 0.3307, 0.1662, 0.0013], ["Si", 0.4996, 0.5024, 0.0032], ["Si", 0.6681, 0.8351, 0.003], ["Si", 0.4969, 0.0036, 0.0021], ["Si", 0.6613, 0.333, 0.0001], ["Si", 0.8265, 0.6641, 0.9984], ["Si", 0.8279, 0.1647, 0.9989], ["C", 0.168, 0.6672, 0.0119], ["C", 0.3281, 0.9984, 0.0142], ["C", 0.1659, 0.1695, 0.0127], ["C", 0.3311, 0.5032, 0.013], ["C", 0.5009, 0.8379, 0.0141], ["C", 0.4973, 0.3332, 0.0146], ["C", 0.6674, 0.6687, 0.0149], ["C", 0.8343, 0.0032, 0.0136], ["C", 0.6663, 0.1693, 0.0138], ["C", 0.8295, 0.4992, 0.0124], ["C", 0.9959, 0.832, 0.0125], ["C", 0.9993, 0.3342, 0.0099], ["Si", 0.167, 0.6664, 0.0527], ["Si", 0.3316, 0.999, 0.0539], ["Si", 0.1666, 0.1675, 0.0533], ["Si", 0.3317, 0.5004, 0.0534], ["Si", 0.4995, 0.8339, 0.0541], ["Si", 0.4997, 0.333, 0.0542], ["Si", 0.6679, 0.6671, 0.0543], ["Si", 0.8339, 0.001, 0.0537], ["Si", 0.6672, 0.1676, 0.0538], ["Si", 0.8324, 0.4997, 0.053], ["Si", 0.9988, 0.8325, 0.053], ["Si", 0.0001, 0.3336, 0.0521], ["C", 0.1667, 0.5, 0.067], ["C", 0.3333, 0.8333, 0.067], ["C", 0.1667, 1.0, 0.067], ["C", 0.3333, 0.3333, 0.067], ["C", 0.5, 0.6667, 0.067], ["C", 0.5, 0.1667, 0.067], ["C", 0.6667, 0.5, 0.067], ["C", 0.8333, 0.8333, 0.067], ["C", 0.6667, 1.0, 0.067], ["C", 0.8333, 0.3333, 0.067], ["C", 0.0, 0.6667, 0.067], ["C", 0.0, 0.1667, 0.067], ["Si", 0.1667, 0.5, 0.1074], ["Si", 0.3333, 0.8333, 0.1074], ["Si", 0.1667, 1.0, 0.1074], ["Si", 0.3333, 0.3333, 0.1074], ["Si", 0.5, 0.6667, 0.1074], ["Si", 0.5, 0.1667, 0.1074], ["Si", 0.6667, 0.5, 0.1074], ["Si", 0.8333, 0.8333, 0.1074], ["Si", 0.6667, 1.0, 0.1074], ["Si", 0.8333, 0.3333, 0.1074], ["Si", 0.0, 0.6667, 0.1074], ["Si", 0.0, 0.1667, 0.1074], ["C", 0.1667, 0.6667, 0.1209], ["C", 0.3333, 0.0, 0.1209], ["C", 0.1667, 0.1667, 0.1209], ["C", 0.3333, 0.5, 0.1209], ["C", 0.5, 0.8333, 0.1209], ["C", 0.5, 0.3333, 0.1209], ["C", 0.6667, 0.6667, 0.1209], ["C", 0.8333, 0.0, 0.1209], ["C", 0.6667, 0.1667, 0.1209], ["C", 0.8333, 0.5, 0.1209], ["C", 0.0, 0.8333, 0.1209], ["C", 0.0, 0.3333, 0.1209], ["Si", 0.1667, 0.6667, 0.1611], ["Si", 0.3333, 0.0, 0.1611], ["Si", 0.1667, 0.1667, 0.1611], ["Si", 0.3333, 0.5, 0.1611], ["Si", 0.5, 0.8333, 0.1611], ["Si", 0.5, 0.3333, 0.1611], ["Si", 0.6667, 0.6667, 0.1611], ["Si", 0.8333, 0.0, 0.1611], ["Si", 0.6667, 0.1667, 0.1611], ["Si", 0.8333, 0.5, 0.1611], ["Si", 0.0, 0.8333, 0.1611], ["Si", 0.0, 0.3333, 0.1611], ["C", 1.0, 0.5, 0.1744], ["C", 0.1667, 0.8333, 0.1744], ["C", 0.0, 0.0, 0.1744], ["C", 0.1667, 0.3333, 0.1744], ["C", 0.3333, 0.6667, 0.1744], ["C", 0.3333, 0.1667, 0.1744], ["C", 0.5, 0.5, 0.1744], ["C", 0.6667, 0.8333, 0.1744], ["C", 0.5, 1.0, 0.1744], ["C", 0.6667, 0.3333, 0.1744], ["C", 0.8333, 0.6667, 0.1744], ["C", 0.8333, 0.1667, 0.1744], ["Si", 1.0, 0.5, 0.2148], ["Si", 0.1667, 0.8333, 0.2148], ["Si", 0.0, 0.0, 0.2148], ["Si", 0.1667, 0.3333, 0.2148], ["Si", 0.3333, 0.6667, 0.2148], ["Si", 0.3333, 0.1667, 0.2148], ["Si", 0.5, 0.5, 0.2148], ["Si", 0.6667, 0.8333, 0.2148], ["Si", 0.5, 1.0, 0.2148], ["Si", 0.6667, 0.3333, 0.2148], ["Si", 0.8333, 0.6667, 0.2148], ["Si", 0.8333, 0.1667, 0.2148], ["C", 0.1667, 0.6667, 0.2283], ["C", 0.3333, 0.0, 0.2283], ["C", 0.1667, 0.1667, 0.2283], ["C", 0.3333, 0.5, 0.2283], ["C", 0.5, 0.8333, 0.2283], ["C", 0.5, 0.3333, 0.2283], ["C", 0.6667, 0.6667, 0.2283], ["C", 0.8333, 0.0, 0.2283], ["C", 0.6667, 0.1667, 0.2283], ["C", 0.8333, 0.5, 0.2283], ["C", 0.0, 0.8333, 0.2283], ["C", 0.0, 0.3333, 0.2283], ["H", 0.1667, 0.6667, 0.2511], ["H", 0.3333, 0.0, 0.2511], ["H", 0.1667, 0.1667, 0.2511], ["H", 0.3333, 0.5, 0.2511], ["H", 0.5, 0.8333, 0.2511], ["H", 0.5, 0.3333, 0.2511], ["H", 0.6667, 0.6667, 0.2511], ["H", 0.8333, 0.0, 0.2511], ["H", 0.6667, 0.1667, 0.2511], ["H", 0.8333, 0.5, 0.2511], ["H", 0.0, 0.8333, 0.2511], ["H", 0.0, 0.3333, 0.2511], ["Hf", 0.5323, 0.1214, 0.6546], ["O", 0.845, 0.763, 0.6972], ["O", 0.2688, 0.8736, 0.8356], ["O", 0.5579, 0.685, 0.7126], ["Hf", 0.5944, 0.5338, 0.9329], ["O", 0.0566, 0.4145, 0.6593], ["O", 0.3175, 0.4592, 0.7221], ["Si", 0.592, 0.1589, 0.8942], ["Hf", 0.4101, 0.9278, 0.7217], ["O", 0.9849, 0.2442, 0.7185], ["O", 0.0006, 0.0117, 0.9657], ["O", 0.4234, 0.9619, 0.6811], ["O", 0.0125, 0.9868, 0.6187], ["O", 0.1487, 0.9859, 0.667], ["O", 0.4035, 0.1276, 0.8012], ["O", 0.1793, 0.4282, 0.9096], ["Si", 0.8149, 0.4911, 0.6344], ["O", 0.8784, 0.0771, 0.8213], ["O", 0.6611, 0.1059, 0.7995], ["O", 0.4922, 0.0228, 0.9673], ["O", 0.5904, 0.9327, 0.9269], ["O", 0.5033, 0.0123, 0.6188], ["O", 0.2963, 0.1501, 0.6223], ["O", 0.7253, 0.1725, 0.6643], ["O", 0.418, 0.5607, 0.8235], ["O", 0.995, 0.8638, 0.9204], ["Si", 0.8382, 0.1901, 0.8082], ["O", 0.9888, 0.5242, 0.9634], ["Si", 0.5057, 0.2954, 0.7917], ["O", 0.7464, 0.302, 0.7163], ["O", 0.0041, 0.8609, 0.8364], ["O", 0.6046, 0.6732, 0.6621], ["O", 0.1424, 0.1616, 0.9199], ["Si", 0.6982, 0.7679, 0.6897], ["Si", 0.3771, 0.6216, 0.708], ["O", 0.6572, 0.3461, 0.7749], ["Hf", 0.681, 0.1939, 0.7574], ["O", 0.5357, 0.0172, 0.8741], ["Si", 0.0048, 0.0109, 0.931], ["O", 0.3483, 0.6811, 0.8839], ["O", 0.37, 0.6674, 0.6209], ["Hf", 0.5526, 0.833, 0.8822], ["O", 0.8168, 0.6316, 0.6198], ["Hf", 0.2529, 0.053, 0.7667], ["O", 0.1237, 0.137, 0.7602], ["O", 0.8967, 0.2387, 0.7742], ["O", 0.5994, 0.5293, 0.8642], ["Hf", 0.8273, 0.88, 0.8385], ["O", 0.6669, 0.8335, 0.9681], ["O", 0.4794, 0.1442, 0.9192], ["Hf", 0.5014, 0.4883, 0.7415], ["Hf", 0.0585, 0.8388, 0.696], ["Hf", 0.4623, 0.9324, 0.8207], ["O", 0.8673, 0.0303, 0.9211], ["Si", 0.3819, 0.6071, 0.7923], ["O", 0.2069, 0.9272, 0.7274], ["Si", 0.4833, 0.1581, 0.9531], ["O", 0.3792, 0.7038, 0.9636], ["O", 0.9686, 0.5064, 0.6196], ["O", 0.8019, 0.1475, 0.964], ["O", 0.6188, 0.2939, 0.8745], ["O", 0.0986, 0.6964, 0.6805], ["Hf", 0.7967, 0.1304, 0.6995], ["O", 0.6806, 0.3416, 0.62], ["Si", 0.2306, 0.3323, 0.9284], ["Si", 0.0437, 0.2887, 0.6389], ["O", 0.6538, 0.4866, 0.717], ["O", 0.8107, 0.6504, 0.9631], ["Si", 0.9706, 0.4996, 0.841], ["O", 0.801, 0.4817, 0.6685], ["O", 0.7508, 0.5267, 0.9085], ["O", 0.0912, 0.1861, 0.656], ["O", 0.6508, 0.8163, 0.6175], ["O", 0.1818, 0.79, 0.6217], ["Si", 0.1097, 0.8117, 0.8213], ["O", 0.0401, 0.6349, 0.8187], ["O", 0.1393, 0.8801, 0.7885], ["O", 0.7463, 0.8474, 0.8758], ["O", 0.7041, 0.6956, 0.8189], ["O", 0.3444, 0.1618, 0.9662], ["O", 0.1052, 0.638, 0.909], ["O", 0.5373, 0.4045, 0.8168], ["O", 0.8943, 0.1934, 0.6198], ["Si", 0.5327, 0.7822, 0.9467], ["O", 0.6372, 0.025, 0.7285], ["Si", 0.7596, 0.0818, 0.9323], ["O", 0.4582, 0.0818, 0.7512], ["Si", 0.5273, 0.6686, 0.6326], ["O", 0.2302, 0.4742, 0.7789], ["O", 0.193, 0.3448, 0.9622], ["Si", 0.5643, 0.5536, 0.8312], ["O", 0.509, 0.5139, 0.9694], ["O", 0.1516, 0.8247, 0.9645], ["O", 0.0882, 0.498, 0.8622], ["O", 0.5377, 0.2777, 0.6791], ["O", 0.3923, 0.7657, 0.7937], ["Hf", 0.1777, 0.6303, 0.6508], ["Si", 0.7065, 0.4695, 0.876], ["O", 0.3398, 0.7216, 0.7277], ["Si", 0.6861, 0.388, 0.6956], ["O", 0.4003, 0.3871, 0.9209], ["Hf", 0.0971, 0.3008, 0.7545], ["O", 0.1752, 0.3674, 0.6158], ["O", 0.4062, 0.3063, 0.7651], ["O", 0.8906, 0.3404, 0.8249], ["O", 0.3343, 0.6306, 0.6755], ["O", 0.8481, 0.5217, 0.8567], ["O", 0.7423, 0.1903, 0.9104], ["O", 0.5723, 0.8578, 0.8393], ["O", 0.5513, 0.6897, 0.921], ["Hf", 0.0008, 0.6882, 0.9377], ["O", 0.5013, 0.5189, 0.6181], ["Si", 0.1416, 0.0798, 0.6412], ["Si", 0.1812, 0.5621, 0.8921], ["O", 0.627, 0.31, 0.9645], ["O", 0.7523, 0.9363, 0.6864], ["O", 0.5119, 0.6179, 0.7709]]}, "definitions": "The barrier for holes is the channel's valence edge less the insulator's, and that for electrons is the insulator's conduction edge less the channel's. By our own rule, the glass's valence edge passes over one filled level for every 20 anions, which in oxides usually puts it 0.2 to 0.7 eV under the highest, and with nitrogen can put it further. Its conduction edge passes over up to as many empty levels that are spread over fewer than ten atoms.", "run_times": ["r²SCAN and HSE06 on the channel's crystal (8 atoms): 8 s on 16 vCPUs (Intel Xeon).", "melt, quench and vibrations of the glass with PET-MAD, 6 runs (105 atoms): 2,410 to 2,754 s each on 4 vCPUs (AMD EPYC).", "r²SCAN relaxation of the glass in the DFT code, 6 runs (105 atoms): 123 to 707 s each on 16 vCPUs (AMD EPYC, Intel Xeon).", "levels of the glass in the DFT code, once with HSE06 and twice with dielectric-dependent PBE0, 6 runs (105 atoms): 325 to 522 s each on 16 vCPUs (AMD EPYC).", "melt and quench of the insulator on the channel with PET-MAD, 10 runs (285 atoms): 1,143 to 1,670 s each on 16 vCPUs (AMD EPYC).", "r²SCAN relaxation of the stack in the DFT code, 10 runs (381 atoms): 181 to 527 s each on 16 vCPUs (AMD EPYC, Intel Xeon)."]}